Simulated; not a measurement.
{"material": "amorphous Ta₀.₆Ho₀.₄O₂.₁ on 4H-SiC", "family": "amorphous insulators on GaN and silicon carbide", "design": {"channel": "4H-SiC", "host": "Ta", "guest": "Ho", "share": 0.4, "nitrogen": 0}, "what": "one periodic stack of amorphous Ta₀.₆Ho₀.₄O₂.₁ and 4H-SiC(0001), with two interfaces", "formula": "Ho12Ta18C120H24O75Si120", "method": "Quenched from the melt with the learned potential PET-MAD, and partly relaxed in r²SCAN (our DFT code) with the channel's inner planes held. The barriers use this stack's line-up, HSE06 edges for the channel, and dielectric-dependent PBE0 edges for the vibrating glass. The channel is two mirrored halves, whose backs are capped with hydrogen and face each other across a gap.", "check_against_measurements": {"summary": "Barriers for holes were compared with 18 photoemission values from three groups, mostly of simple oxides on GaN. A change of insulator within one group's values was 0.63 eV off, against 1.03 eV for predicting no change, but among the metal oxides alone it was hardly better than predicting no change. Barriers for electrons failed the same check (1.6 eV off, no better than no change), and oxynitrides, the interface's own dipole and the other properties are unchecked.", "properties": {"barrier for holes": {"bar": "missed, with an error in a change of 0.63 eV, where 0.5 was allowed and predicting no change gives 1.03", "least_change_taken_as_resolved": "0.65 eV"}}, "failed": {"barrier for electrons": "an error in a change of 1.63 eV, against a bar of 0.50 and 1.60 for predicting no change"}}, "known_limit": "Against 12 measured cases on GaN and SiC, ten of this method's conduction edges were within about 0.8 eV, as often high as low. MgO's was about 3 eV too low, and that of an oxide of Al and Ti 1.5 eV too high. So a change in the barrier for electrons between insulators was no better than predicting none. Where our DFT code holds a lanthanide's 4f shell in the core, it uses pslibrary's PAW files with an added f projector. That projector was set by agreement with VASP, so a repeat in VASP isn't wholly independent.", "caveats": ["The learned potential treated Ho as Y. DFT has Ho with its 4f shell in the core, so the edges leave out any 4f levels.", "By our own rule, a cell is partly crystallised if its cations' strongest Bragg peak is over half a perfect crystal's. Glassy ones have 0.15 to 0.4 of it, and some lie between.", "The hybrid's gaps of these glasses can miss those of real films by about 2 eV either way. Silica's is 9.9 eV against a measured 8.9 (Afanas'ev and Stesmans, 2000), and MgO's barriers on GaN are 2.3 eV for holes and 0.1 for electrons, against a measured 1.2 and 2.8 (Supardan and colleagues, 2019)."], "quench_ps": 13.8, "partly_crystallised": false, "strongest_bragg_peak_of_the_cations": 0.244, "barriers_ev": {"electrons": 0.642, "holes": 2.078}, "r2scan_gap_at_one_k_point_ev": 2.883, "largest_force_left_ev_angstrom": 0.102, "structure_from_learned_potential": {"lattice_angstrom": [[9.228, 5.328, 0.0], [-9.228, 5.328, 0.0], [0.0, 0.0, 44.797]], "sites_fractional": [["Si", 0.0029, 0.5035, 0.6096], ["Si", 0.169, 0.8389, 0.6119], ["Si", 0.0005, 0.0004, 0.6105], ["Si", 0.1644, 0.3333, 0.6101], ["Si", 0.332, 0.671, 0.6125], ["Si", 0.3312, 0.1671, 0.6118], ["Si", 0.4959, 0.5017, 0.6123], ["Si", 0.6689, 0.8364, 0.6115], ["Si", 0.4997, 0.0034, 0.6152], ["Si", 0.6651, 0.3347, 0.6136], ["Si", 0.8361, 0.6669, 0.6093], ["Si", 0.8358, 0.1736, 0.6139], ["C", 0.1684, 0.6724, 0.5974], ["C", 0.3362, 0.0029, 0.5981], ["C", 0.166, 0.1669, 0.5971], ["C", 0.3306, 0.5035, 0.5976], ["C", 0.5012, 0.8369, 0.5994], ["C", 0.4985, 0.3348, 0.5987], ["C", 0.6673, 0.6684, 0.5978], ["C", 0.8347, 0.0049, 0.5986], ["C", 0.6663, 0.1672, 0.5995], ["C", 0.8329, 0.4992, 0.5976], ["C", 0.002, 0.8354, 0.5968], ["C", 0.9984, 0.3344, 0.5967], ["Si", 0.1673, 0.6679, 0.5554], ["Si", 0.3345, 0.0007, 0.5559], ["Si", 0.1667, 0.1666, 0.5552], ["Si", 0.3328, 0.501, 0.5556], ["Si", 0.5002, 0.8343, 0.5563], ["Si", 0.4996, 0.3332, 0.5562], ["Si", 0.6664, 0.6668, 0.5555], ["Si", 0.8334, 0.0014, 0.5559], ["Si", 0.6662, 0.1663, 0.5567], ["Si", 0.8327, 0.4991, 0.5554], ["Si", 0.0008, 0.8339, 0.555], ["Si", 0.9991, 0.3329, 0.5552], ["C", 0.1667, 0.5, 0.5416], ["C", 0.3333, 0.8333, 0.5416], ["C", 0.1667, 1.0, 0.5416], ["C", 0.3333, 0.3333, 0.5416], ["C", 0.5, 0.6667, 0.5416], ["C", 0.5, 0.1667, 0.5416], ["C", 0.6667, 0.5, 0.5416], ["C", 0.8333, 0.8333, 0.5416], ["C", 0.6667, 1.0, 0.5416], ["C", 0.8333, 0.3333, 0.5416], ["C", 0.0, 0.6667, 0.5416], ["C", 0.0, 0.1667, 0.5416], ["Si", 0.1667, 0.5, 0.4993], ["Si", 0.3333, 0.8333, 0.4993], ["Si", 0.1667, 1.0, 0.4993], ["Si", 0.3333, 0.3333, 0.4993], ["Si", 0.5, 0.6667, 0.4993], ["Si", 0.5, 0.1667, 0.4993], ["Si", 0.6667, 0.5, 0.4993], ["Si", 0.8333, 0.8333, 0.4993], ["Si", 0.6667, 1.0, 0.4993], ["Si", 0.8333, 0.3333, 0.4993], ["Si", 0.0, 0.6667, 0.4993], ["Si", 0.0, 0.1667, 0.4993], ["C", 0.1667, 0.6667, 0.4853], ["C", 0.3333, 0.0, 0.4853], ["C", 0.1667, 0.1667, 0.4853], ["C", 0.3333, 0.5, 0.4853], ["C", 0.5, 0.8333, 0.4853], ["C", 0.5, 0.3333, 0.4853], ["C", 0.6667, 0.6667, 0.4853], ["C", 0.8333, 0.0, 0.4853], ["C", 0.6667, 0.1667, 0.4853], ["C", 0.8333, 0.5, 0.4853], ["C", 0.0, 0.8333, 0.4853], ["C", 0.0, 0.3333, 0.4853], ["Si", 0.1667, 0.6667, 0.4431], ["Si", 0.3333, 0.0, 0.4431], ["Si", 0.1667, 0.1667, 0.4431], ["Si", 0.3333, 0.5, 0.4431], ["Si", 0.5, 0.8333, 0.4431], ["Si", 0.5, 0.3333, 0.4431], ["Si", 0.6667, 0.6667, 0.4431], ["Si", 0.8333, 0.0, 0.4431], ["Si", 0.6667, 0.1667, 0.4431], ["Si", 0.8333, 0.5, 0.4431], ["Si", 0.0, 0.8333, 0.4431], ["Si", 0.0, 0.3333, 0.4431], ["C", 1.0, 0.5, 0.4292], ["C", 0.1667, 0.8333, 0.4292], ["C", 0.0, 0.0, 0.4292], ["C", 0.1667, 0.3333, 0.4292], ["C", 0.3333, 0.6667, 0.4292], ["C", 0.3333, 0.1667, 0.4292], ["C", 0.5, 0.5, 0.4292], ["C", 0.6667, 0.8333, 0.4292], ["C", 0.5, 1.0, 0.4292], ["C", 0.6667, 0.3333, 0.4292], ["C", 0.8333, 0.6667, 0.4292], ["C", 0.8333, 0.1667, 0.4292], ["Si", 1.0, 0.5, 0.3869], ["Si", 0.1667, 0.8333, 0.3869], ["Si", 0.0, 0.0, 0.3869], ["Si", 0.1667, 0.3333, 0.3869], ["Si", 0.3333, 0.6667, 0.3869], ["Si", 0.3333, 0.1667, 0.3869], ["Si", 0.5, 0.5, 0.3869], ["Si", 0.6667, 0.8333, 0.3869], ["Si", 0.5, 1.0, 0.3869], ["Si", 0.6667, 0.3333, 0.3869], ["Si", 0.8333, 0.6667, 0.3869], ["Si", 0.8333, 0.1667, 0.3869], ["C", 0.1667, 0.6667, 0.3728], ["C", 0.3333, 0.0, 0.3728], ["C", 0.1667, 0.1667, 0.3728], ["C", 0.3333, 0.5, 0.3728], ["C", 0.5, 0.8333, 0.3728], ["C", 0.5, 0.3333, 0.3728], ["C", 0.6667, 0.6667, 0.3728], ["C", 0.8333, 0.0, 0.3728], ["C", 0.6667, 0.1667, 0.3728], ["C", 0.8333, 0.5, 0.3728], ["C", 0.0, 0.8333, 0.3728], ["C", 0.0, 0.3333, 0.3728], ["H", 0.1667, 0.6667, 0.349], ["H", 0.3333, 0.0, 0.349], ["H", 0.1667, 0.1667, 0.349], ["H", 0.3333, 0.5, 0.349], ["H", 0.5, 0.8333, 0.349], ["H", 0.5, 0.3333, 0.349], ["H", 0.6667, 0.6667, 0.349], ["H", 0.8333, 0.0, 0.349], ["H", 0.6667, 0.1667, 0.349], ["H", 0.8333, 0.5, 0.349], ["H", 0.0, 0.8333, 0.349], ["H", 0.0, 0.3333, 0.349], ["Si", 0.9931, 0.5012, 0.9998], ["Si", 0.1647, 0.831, 0.0002], ["Si", 0.9977, 0.0035, 0.9999], ["Si", 0.1639, 0.3309, 0.9989], ["Si", 0.3321, 0.6647, 0.999], ["Si", 0.3304, 0.162, 0.0034], ["Si", 0.493, 0.4892, 0.9972], ["Si", 0.6628, 0.8318, 0.9989], ["Si", 0.5014, 0.0002, 0.001], ["Si", 0.666, 0.3341, 0.0013], ["Si", 0.8351, 0.6721, 0.9968], ["Si", 0.8329, 0.1677, 0.0006], ["C", 0.1646, 0.6638, 0.0135], ["C", 0.3328, 0.996, 0.0147], ["C", 0.1641, 0.1672, 0.0147], ["C", 0.3316, 0.4969, 0.0125], ["C", 0.4978, 0.831, 0.0139], ["C", 0.4984, 0.3316, 0.0145], ["C", 0.6618, 0.6625, 0.011], ["C", 0.829, 0.9987, 0.0138], ["C", 0.6674, 0.1678, 0.0146], ["C", 0.8306, 0.5037, 0.0141], ["C", 0.9993, 0.8362, 0.0136], ["C", 0.9991, 0.3348, 0.0132], ["Si", 0.1663, 0.6659, 0.0559], ["Si", 0.3331, 0.9987, 0.0566], ["Si", 0.1658, 0.1669, 0.0565], ["Si", 0.3332, 0.4993, 0.0555], ["Si", 0.4996, 0.8326, 0.0561], ["Si", 0.5002, 0.3341, 0.0565], ["Si", 0.6656, 0.6656, 0.0548], ["Si", 0.8323, 0.9993, 0.0561], ["Si", 0.6671, 0.1669, 0.0566], ["Si", 0.8332, 0.5015, 0.056], ["Si", 0.9996, 0.8337, 0.0557], ["Si", 0.0002, 0.3339, 0.0559], ["C", 0.1667, 0.5, 0.0701], ["C", 0.3333, 0.8333, 0.0701], ["C", 0.1667, 1.0, 0.0701], ["C", 0.3333, 0.3333, 0.0701], ["C", 0.5, 0.6667, 0.0701], ["C", 0.5, 0.1667, 0.0701], ["C", 0.6667, 0.5, 0.0701], ["C", 0.8333, 0.8333, 0.0701], ["C", 0.6667, 1.0, 0.0701], ["C", 0.8333, 0.3333, 0.0701], ["C", 0.0, 0.6667, 0.0701], ["C", 0.0, 0.1667, 0.0701], ["Si", 0.1667, 0.5, 0.1124], ["Si", 0.3333, 0.8333, 0.1124], ["Si", 0.1667, 1.0, 0.1124], ["Si", 0.3333, 0.3333, 0.1124], ["Si", 0.5, 0.6667, 0.1124], ["Si", 0.5, 0.1667, 0.1124], ["Si", 0.6667, 0.5, 0.1124], ["Si", 0.8333, 0.8333, 0.1124], ["Si", 0.6667, 1.0, 0.1124], ["Si", 0.8333, 0.3333, 0.1124], ["Si", 0.0, 0.6667, 0.1124], ["Si", 0.0, 0.1667, 0.1124], ["C", 0.1667, 0.6667, 0.1265], ["C", 0.3333, 0.0, 0.1265], ["C", 0.1667, 0.1667, 0.1265], ["C", 0.3333, 0.5, 0.1265], ["C", 0.5, 0.8333, 0.1265], ["C", 0.5, 0.3333, 0.1265], ["C", 0.6667, 0.6667, 0.1265], ["C", 0.8333, 0.0, 0.1265], ["C", 0.6667, 0.1667, 0.1265], ["C", 0.8333, 0.5, 0.1265], ["C", 0.0, 0.8333, 0.1265], ["C", 0.0, 0.3333, 0.1265], ["Si", 0.1667, 0.6667, 0.1686], ["Si", 0.3333, 0.0, 0.1686], ["Si", 0.1667, 0.1667, 0.1686], ["Si", 0.3333, 0.5, 0.1686], ["Si", 0.5, 0.8333, 0.1686], ["Si", 0.5, 0.3333, 0.1686], ["Si", 0.6667, 0.6667, 0.1686], ["Si", 0.8333, 0.0, 0.1686], ["Si", 0.6667, 0.1667, 0.1686], ["Si", 0.8333, 0.5, 0.1686], ["Si", 0.0, 0.8333, 0.1686], ["Si", 0.0, 0.3333, 0.1686], ["C", 1.0, 0.5, 0.1826], ["C", 0.1667, 0.8333, 0.1826], ["C", 0.0, 0.0, 0.1826], ["C", 0.1667, 0.3333, 0.1826], ["C", 0.3333, 0.6667, 0.1826], ["C", 0.3333, 0.1667, 0.1826], ["C", 0.5, 0.5, 0.1826], ["C", 0.6667, 0.8333, 0.1826], ["C", 0.5, 1.0, 0.1826], ["C", 0.6667, 0.3333, 0.1826], ["C", 0.8333, 0.6667, 0.1826], ["C", 0.8333, 0.1667, 0.1826], ["Si", 1.0, 0.5, 0.2248], ["Si", 0.1667, 0.8333, 0.2248], ["Si", 0.0, 0.0, 0.2248], ["Si", 0.1667, 0.3333, 0.2248], ["Si", 0.3333, 0.6667, 0.2248], ["Si", 0.3333, 0.1667, 0.2248], ["Si", 0.5, 0.5, 0.2248], ["Si", 0.6667, 0.8333, 0.2248], ["Si", 0.5, 1.0, 0.2248], ["Si", 0.6667, 0.3333, 0.2248], ["Si", 0.8333, 0.6667, 0.2248], ["Si", 0.8333, 0.1667, 0.2248], ["C", 0.1667, 0.6667, 0.2389], ["C", 0.3333, 0.0, 0.2389], ["C", 0.1667, 0.1667, 0.2389], ["C", 0.3333, 0.5, 0.2389], ["C", 0.5, 0.8333, 0.2389], ["C", 0.5, 0.3333, 0.2389], ["C", 0.6667, 0.6667, 0.2389], ["C", 0.8333, 0.0, 0.2389], ["C", 0.6667, 0.1667, 0.2389], ["C", 0.8333, 0.5, 0.2389], ["C", 0.0, 0.8333, 0.2389], ["C", 0.0, 0.3333, 0.2389], ["H", 0.1667, 0.6667, 0.2628], ["H", 0.3333, 0.0, 0.2628], ["H", 0.1667, 0.1667, 0.2628], ["H", 0.3333, 0.5, 0.2628], ["H", 0.5, 0.8333, 0.2628], ["H", 0.5, 0.3333, 0.2628], ["H", 0.6667, 0.6667, 0.2628], ["H", 0.8333, 0.0, 0.2628], ["H", 0.6667, 0.1667, 0.2628], ["H", 0.8333, 0.5, 0.2628], ["H", 0.0, 0.8333, 0.2628], ["H", 0.0, 0.3333, 0.2628], ["O", 0.1748, 0.8209, 0.9065], ["O", 0.2153, 0.5296, 0.8401], ["O", 0.8493, 0.1957, 0.6511], ["O", 0.8526, 0.2407, 0.8547], ["O", 0.661, 0.6417, 0.6919], ["O", 0.6453, 0.48, 0.7728], ["O", 0.3294, 0.1568, 0.9675], ["O", 0.1781, 0.8526, 0.6485], ["O", 0.3622, 0.1829, 0.7571], ["O", 0.841, 0.0331, 0.9167], ["O", 0.7059, 0.3651, 0.8204], ["Ta", 0.1617, 0.0368, 0.6777], ["O", 0.1398, 0.6818, 0.6969], ["O", 0.8707, 0.757, 0.7861], ["O", 0.3017, 0.1476, 0.6481], ["Ta", 0.6355, 0.5266, 0.7311], ["Ta", 0.3484, 0.2539, 0.9315], ["O", 0.4509, 0.529, 0.8465], ["Ta", 0.0109, 0.2003, 0.9298], ["O", 0.5252, 0.1791, 0.8577], ["O", 0.9957, 0.0203, 0.9636], ["Ho", 0.4972, 0.6404, 0.9275], ["O", 0.2701, 0.9715, 0.7027], ["O", 0.4404, 0.8004, 0.7049], ["Ta", 0.2484, 0.9702, 0.7551], ["Ho", 0.6762, 0.803, 0.851], ["O", 0.2877, 0.5731, 0.901], ["Ho", 0.2357, 0.2863, 0.7443], ["O", 0.8996, 0.9847, 0.8491], ["Ho", 0.571, 0.8802, 0.7584], ["Ta", 0.3061, 0.8197, 0.6804], ["O", 0.6297, 0.3519, 0.719], ["Ho", 0.6696, 0.2067, 0.685], ["O", 0.4296, 0.9787, 0.7546], ["O", 0.6643, 0.3322, 0.6493], ["Ta", 0.8025, 0.3588, 0.9332], ["O", 0.0823, 0.272, 0.887], ["Ta", 0.7924, 0.5555, 0.8057], ["Ta", 0.6547, 0.9986, 0.936], ["O", 0.5927, 0.9682, 0.8531], ["Ta", 0.3732, 0.5824, 0.8102], ["O", 0.0215, 0.5072, 0.6461], ["O", 0.4715, 0.4592, 0.9599], ["Ho", 0.6098, 0.4593, 0.8733], ["O", 0.4816, 0.5088, 0.6474], ["O", 0.8903, 0.3643, 0.6991], ["Ta", 0.8082, 0.7892, 0.6706], ["Ho", 0.9935, 0.5536, 0.7333], ["O", 0.3047, 0.7021, 0.7904], ["O", 0.8369, 0.1716, 0.9632], ["Ta", 0.0333, 0.3772, 0.6723], ["O", 0.4375, 0.4656, 0.724], ["O", 0.699, 0.1199, 0.7365], ["O", 0.8509, 0.6942, 0.961], ["O", 0.4914, 0.0002, 0.6524], ["O", 0.3357, 0.662, 0.9624], ["O", 0.5254, 0.0074, 0.9648], ["Ta", 0.2662, 0.437, 0.8704], ["O", 0.1477, 0.3239, 0.6462], ["O", 0.56, 0.747, 0.8049], ["O", 0.0796, 0.003, 0.7498], ["O", 0.5117, 0.8642, 0.9112], ["O", 0.9963, 0.9819, 0.6475], ["O", 0.8527, 0.677, 0.6462], ["O", 0.8187, 0.9864, 0.7624], ["Ta", 0.8658, 0.201, 0.7653], ["O", 0.1535, 0.132, 0.9193], ["O", 0.23, 0.9582, 0.798], ["O", 0.7736, 0.4653, 0.9051], ["O", 0.162, 0.8222, 0.964], ["Ho", 0.5875, 0.2291, 0.7639], ["O", 0.3272, 0.4471, 0.7821], ["O", 0.9806, 0.3646, 0.9214], ["O", 0.1978, 0.2709, 0.8408], ["Ho", 0.3918, 0.9627, 0.8832], ["Ho", 0.1657, 0.6418, 0.9318], ["O", 0.4034, 0.4083, 0.9002], ["O", 0.7367, 0.6236, 0.8377], ["O", 0.4258, 0.1666, 0.9113], ["O", 0.155, 0.3175, 0.9617], ["O", 0.1866, 0.4603, 0.6985], ["Ta", 0.187, 0.7687, 0.8084], ["O", 0.1306, 0.7593, 0.7586], ["O", 0.6642, 0.7335, 0.7432], ["O", 0.6829, 0.1713, 0.9164], ["Ta", 0.9928, 0.1803, 0.8437], ["O", 0.9462, 0.8967, 0.7003], ["O", 0.8525, 0.6518, 0.7313], ["Ta", 0.877, 0.8463, 0.7508], ["O", 0.6718, 0.3364, 0.9647], ["O", 0.3286, 0.6875, 0.6495], ["Ho", 0.4188, 0.5843, 0.6849], ["O", 0.8499, 0.3752, 0.7668], ["O", 0.9916, 0.6173, 0.8133], ["Ho", 0.0264, 0.8678, 0.9344], ["O", 0.2691, 0.8269, 0.8448], ["O", 0.9594, 0.2033, 0.8033], ["O", 0.648, 0.6761, 0.8916], ["O", 0.6546, 0.8396, 0.9616], ["O", 0.184, 0.1866, 0.6989], ["O", 0.6588, 0.1065, 0.7959], ["Ta", 0.6661, 0.1567, 0.8377], ["O", 0.6884, 0.8427, 0.6488], ["O", 0.9736, 0.5038, 0.9632], ["O", 0.0276, 0.2807, 0.7429]]}, "structure_after_r2scan": {"lattice_angstrom": [[9.228, 5.328, 0.0], [-9.228, 5.328, 0.0], [0.0, 0.0, 44.797]], "sites_fractional": [["Si", 0.0041, 0.5024, 0.6098], ["Si", 0.1694, 0.8373, 0.6119], ["Si", 0.0012, 0.9993, 0.6104], ["Si", 0.1647, 0.3309, 0.61], ["Si", 0.333, 0.6687, 0.6121], ["Si", 0.3317, 0.1656, 0.6117], ["Si", 0.4968, 0.4999, 0.6125], ["Si", 0.6693, 0.8346, 0.6117], ["Si", 0.5001, 0.0017, 0.6151], ["Si", 0.6661, 0.3335, 0.6137], ["Si", 0.8366, 0.6656, 0.6092], ["Si", 0.8366, 0.1726, 0.6137], ["C", 0.169, 0.671, 0.5975], ["C", 0.3364, 0.0017, 0.5981], ["C", 0.1665, 0.1654, 0.597], ["C", 0.3313, 0.5013, 0.5978], ["C", 0.5019, 0.8353, 0.5994], ["C", 0.4994, 0.3335, 0.5989], ["C", 0.6677, 0.667, 0.5979], ["C", 0.835, 0.0035, 0.5989], ["C", 0.6669, 0.1662, 0.5996], ["C", 0.8338, 0.4982, 0.5978], ["C", 0.0023, 0.8342, 0.5968], ["C", 0.9995, 0.3337, 0.5967], ["Si", 0.1674, 0.6677, 0.5555], ["Si", 0.3345, 0.0004, 0.556], ["Si", 0.1667, 0.1662, 0.5552], ["Si", 0.3328, 0.5005, 0.5557], ["Si", 0.5004, 0.834, 0.5563], ["Si", 0.4997, 0.3329, 0.5562], ["Si", 0.6664, 0.6665, 0.5556], ["Si", 0.8335, 0.0011, 0.5559], ["Si", 0.6663, 0.166, 0.5566], ["Si", 0.8329, 0.4989, 0.5555], ["Si", 0.001, 0.8337, 0.5551], ["Si", 0.9992, 0.3329, 0.5552], ["C", 0.1667, 0.5, 0.5416], ["C", 0.3333, 0.8333, 0.5416], ["C", 0.1667, 1.0, 0.5416], ["C", 0.3333, 0.3333, 0.5416], ["C", 0.5, 0.6667, 0.5416], ["C", 0.5, 0.1667, 0.5416], ["C", 0.6667, 0.5, 0.5416], ["C", 0.8333, 0.8333, 0.5416], ["C", 0.6667, 1.0, 0.5416], ["C", 0.8333, 0.3333, 0.5416], ["C", 0.0, 0.6667, 0.5416], ["C", 0.0, 0.1667, 0.5416], ["Si", 0.1667, 0.5, 0.4993], ["Si", 0.3333, 0.8333, 0.4993], ["Si", 0.1667, 1.0, 0.4993], ["Si", 0.3333, 0.3333, 0.4993], ["Si", 0.5, 0.6667, 0.4993], ["Si", 0.5, 0.1667, 0.4993], ["Si", 0.6667, 0.5, 0.4993], ["Si", 0.8333, 0.8333, 0.4993], ["Si", 0.6667, 1.0, 0.4993], ["Si", 0.8333, 0.3333, 0.4993], ["Si", 0.0, 0.6667, 0.4993], ["Si", 0.0, 0.1667, 0.4993], ["C", 0.1667, 0.6667, 0.4853], ["C", 0.3333, 0.0, 0.4853], ["C", 0.1667, 0.1667, 0.4853], ["C", 0.3333, 0.5, 0.4853], ["C", 0.5, 0.8333, 0.4853], ["C", 0.5, 0.3333, 0.4853], ["C", 0.6667, 0.6667, 0.4853], ["C", 0.8333, 0.0, 0.4853], ["C", 0.6667, 0.1667, 0.4853], ["C", 0.8333, 0.5, 0.4853], ["C", 0.0, 0.8333, 0.4853], ["C", 0.0, 0.3333, 0.4853], ["Si", 0.1667, 0.6667, 0.4431], ["Si", 0.3333, 0.0, 0.4431], ["Si", 0.1667, 0.1667, 0.4431], ["Si", 0.3333, 0.5, 0.4431], ["Si", 0.5, 0.8333, 0.4431], ["Si", 0.5, 0.3333, 0.4431], ["Si", 0.6667, 0.6667, 0.4431], ["Si", 0.8333, 0.0, 0.4431], ["Si", 0.6667, 0.1667, 0.4431], ["Si", 0.8333, 0.5, 0.4431], ["Si", 0.0, 0.8333, 0.4431], ["Si", 0.0, 0.3333, 0.4431], ["C", 1.0, 0.5, 0.4292], ["C", 0.1667, 0.8333, 0.4292], ["C", 0.0, 0.0, 0.4292], ["C", 0.1667, 0.3333, 0.4292], ["C", 0.3333, 0.6667, 0.4292], ["C", 0.3333, 0.1667, 0.4292], ["C", 0.5, 0.5, 0.4292], ["C", 0.6667, 0.8333, 0.4292], ["C", 0.5, 1.0, 0.4292], ["C", 0.6667, 0.3333, 0.4292], ["C", 0.8333, 0.6667, 0.4292], ["C", 0.8333, 0.1667, 0.4292], ["Si", 1.0, 0.5, 0.3869], ["Si", 0.1667, 0.8333, 0.3869], ["Si", 0.0, 0.0, 0.3869], ["Si", 0.1667, 0.3333, 0.3869], ["Si", 0.3333, 0.6667, 0.3869], ["Si", 0.3333, 0.1667, 0.3869], ["Si", 0.5, 0.5, 0.3869], ["Si", 0.6667, 0.8333, 0.3869], ["Si", 0.5, 1.0, 0.3869], ["Si", 0.6667, 0.3333, 0.3869], ["Si", 0.8333, 0.6667, 0.3869], ["Si", 0.8333, 0.1667, 0.3869], ["C", 0.1667, 0.6667, 0.3728], ["C", 0.3333, 0.0, 0.3728], ["C", 0.1667, 0.1667, 0.3728], ["C", 0.3333, 0.5, 0.3728], ["C", 0.5, 0.8333, 0.3728], ["C", 0.5, 0.3333, 0.3728], ["C", 0.6667, 0.6667, 0.3728], ["C", 0.8333, 0.0, 0.3728], ["C", 0.6667, 0.1667, 0.3728], ["C", 0.8333, 0.5, 0.3728], ["C", 0.0, 0.8333, 0.3728], ["C", 0.0, 0.3333, 0.3728], ["H", 0.1667, 0.6667, 0.349], ["H", 0.3333, 0.0, 0.349], ["H", 0.1667, 0.1667, 0.349], ["H", 0.3333, 0.5, 0.349], ["H", 0.5, 0.8333, 0.349], ["H", 0.5, 0.3333, 0.349], ["H", 0.6667, 0.6667, 0.349], ["H", 0.8333, 0.0, 0.349], ["H", 0.6667, 0.1667, 0.349], ["H", 0.8333, 0.5, 0.349], ["H", 0.0, 0.8333, 0.349], ["H", 0.0, 0.3333, 0.349], ["Si", 0.9939, 0.4999, 0.0001], ["Si", 0.1656, 0.8302, 0.0004], ["Si", 0.9987, 0.0025, 0.9999], ["Si", 0.1645, 0.3304, 0.9995], ["Si", 0.3329, 0.6641, 0.9992], ["Si", 0.3314, 0.1622, 0.0033], ["Si", 0.4943, 0.4898, 0.9975], ["Si", 0.6634, 0.831, 0.9991], ["Si", 0.5019, 0.9997, 0.0011], ["Si", 0.6663, 0.3331, 0.0014], ["Si", 0.8358, 0.6713, 0.997], ["Si", 0.8333, 0.1666, 0.0009], ["C", 0.1653, 0.6631, 0.0136], ["C", 0.3334, 0.996, 0.0146], ["C", 0.1651, 0.1665, 0.0147], ["C", 0.3322, 0.4967, 0.0127], ["C", 0.4983, 0.8307, 0.014], ["C", 0.4991, 0.3311, 0.0144], ["C", 0.663, 0.6625, 0.0112], ["C", 0.83, 0.9979, 0.0138], ["C", 0.6676, 0.1672, 0.0147], ["C", 0.8311, 0.5027, 0.014], ["C", 0.0003, 0.8355, 0.0136], ["C", 0.9994, 0.3339, 0.0134], ["Si", 0.1663, 0.6657, 0.0559], ["Si", 0.3332, 0.9987, 0.0565], ["Si", 0.1659, 0.1667, 0.0565], ["Si", 0.3332, 0.4993, 0.0555], ["Si", 0.4996, 0.8325, 0.056], ["Si", 0.5003, 0.3339, 0.0564], ["Si", 0.6658, 0.6655, 0.0549], ["Si", 0.8324, 0.9991, 0.056], ["Si", 0.6671, 0.1668, 0.0565], ["Si", 0.8331, 0.5012, 0.056], ["Si", 0.9997, 0.8336, 0.0557], ["Si", 0.0001, 0.3337, 0.056], ["C", 0.1667, 0.5, 0.0701], ["C", 0.3333, 0.8333, 0.0701], ["C", 0.1667, 1.0, 0.0701], ["C", 0.3333, 0.3333, 0.0701], ["C", 0.5, 0.6667, 0.0701], ["C", 0.5, 0.1667, 0.0701], ["C", 0.6667, 0.5, 0.0701], ["C", 0.8333, 0.8333, 0.0701], ["C", 0.6667, 1.0, 0.0701], ["C", 0.8333, 0.3333, 0.0701], ["C", 0.0, 0.6667, 0.0701], ["C", 0.0, 0.1667, 0.0701], ["Si", 0.1667, 0.5, 0.1124], ["Si", 0.3333, 0.8333, 0.1124], ["Si", 0.1667, 1.0, 0.1124], ["Si", 0.3333, 0.3333, 0.1124], ["Si", 0.5, 0.6667, 0.1124], ["Si", 0.5, 0.1667, 0.1124], ["Si", 0.6667, 0.5, 0.1124], ["Si", 0.8333, 0.8333, 0.1124], ["Si", 0.6667, 1.0, 0.1124], ["Si", 0.8333, 0.3333, 0.1124], ["Si", 0.0, 0.6667, 0.1124], ["Si", 0.0, 0.1667, 0.1124], ["C", 0.1667, 0.6667, 0.1265], ["C", 0.3333, 0.0, 0.1265], ["C", 0.1667, 0.1667, 0.1265], ["C", 0.3333, 0.5, 0.1265], ["C", 0.5, 0.8333, 0.1265], ["C", 0.5, 0.3333, 0.1265], ["C", 0.6667, 0.6667, 0.1265], ["C", 0.8333, 0.0, 0.1265], ["C", 0.6667, 0.1667, 0.1265], ["C", 0.8333, 0.5, 0.1265], ["C", 0.0, 0.8333, 0.1265], ["C", 0.0, 0.3333, 0.1265], ["Si", 0.1667, 0.6667, 0.1686], ["Si", 0.3333, 0.0, 0.1686], ["Si", 0.1667, 0.1667, 0.1686], ["Si", 0.3333, 0.5, 0.1686], ["Si", 0.5, 0.8333, 0.1686], ["Si", 0.5, 0.3333, 0.1686], ["Si", 0.6667, 0.6667, 0.1686], ["Si", 0.8333, 0.0, 0.1686], ["Si", 0.6667, 0.1667, 0.1686], ["Si", 0.8333, 0.5, 0.1686], ["Si", 0.0, 0.8333, 0.1686], ["Si", 0.0, 0.3333, 0.1686], ["C", 1.0, 0.5, 0.1826], ["C", 0.1667, 0.8333, 0.1826], ["C", 0.0, 0.0, 0.1826], ["C", 0.1667, 0.3333, 0.1826], ["C", 0.3333, 0.6667, 0.1826], ["C", 0.3333, 0.1667, 0.1826], ["C", 0.5, 0.5, 0.1826], ["C", 0.6667, 0.8333, 0.1826], ["C", 0.5, 1.0, 0.1826], ["C", 0.6667, 0.3333, 0.1826], ["C", 0.8333, 0.6667, 0.1826], ["C", 0.8333, 0.1667, 0.1826], ["Si", 1.0, 0.5, 0.2248], ["Si", 0.1667, 0.8333, 0.2248], ["Si", 0.0, 0.0, 0.2248], ["Si", 0.1667, 0.3333, 0.2248], ["Si", 0.3333, 0.6667, 0.2248], ["Si", 0.3333, 0.1667, 0.2248], ["Si", 0.5, 0.5, 0.2248], ["Si", 0.6667, 0.8333, 0.2248], ["Si", 0.5, 1.0, 0.2248], ["Si", 0.6667, 0.3333, 0.2248], ["Si", 0.8333, 0.6667, 0.2248], ["Si", 0.8333, 0.1667, 0.2248], ["C", 0.1667, 0.6667, 0.2389], ["C", 0.3333, 0.0, 0.2389], ["C", 0.1667, 0.1667, 0.2389], ["C", 0.3333, 0.5, 0.2389], ["C", 0.5, 0.8333, 0.2389], ["C", 0.5, 0.3333, 0.2389], ["C", 0.6667, 0.6667, 0.2389], ["C", 0.8333, 0.0, 0.2389], ["C", 0.6667, 0.1667, 0.2389], ["C", 0.8333, 0.5, 0.2389], ["C", 0.0, 0.8333, 0.2389], ["C", 0.0, 0.3333, 0.2389], ["H", 0.1667, 0.6667, 0.2628], ["H", 0.3333, 0.0, 0.2628], ["H", 0.1667, 0.1667, 0.2628], ["H", 0.3333, 0.5, 0.2628], ["H", 0.5, 0.8333, 0.2628], ["H", 0.5, 0.3333, 0.2628], ["H", 0.6667, 0.6667, 0.2628], ["H", 0.8333, 0.0, 0.2628], ["H", 0.6667, 0.1667, 0.2628], ["H", 0.8333, 0.5, 0.2628], ["H", 0.0, 0.8333, 0.2628], ["H", 0.0, 0.3333, 0.2628], ["O", 0.1763, 0.8135, 0.9068], ["O", 0.2317, 0.5304, 0.8398], ["O", 0.8504, 0.1948, 0.6511], ["O", 0.8533, 0.2273, 0.8566], ["O", 0.6712, 0.6398, 0.6926], ["O", 0.6576, 0.4749, 0.773], ["O", 0.3316, 0.156, 0.9673], ["O", 0.1787, 0.8504, 0.6487], ["O", 0.3755, 0.1771, 0.7563], ["O", 0.8415, 0.032, 0.917], ["O", 0.7142, 0.3531, 0.8202], ["Ta", 0.1646, 0.0311, 0.6774], ["O", 0.1449, 0.6733, 0.6965], ["O", 0.8808, 0.7505, 0.7873], ["O", 0.3036, 0.146, 0.6482], ["Ta", 0.6464, 0.5244, 0.7313], ["Ta", 0.3509, 0.2453, 0.9306], ["O", 0.4615, 0.5234, 0.8471], ["Ta", 0.0128, 0.1955, 0.9307], ["O", 0.5236, 0.1559, 0.8568], ["O", 0.9978, 0.0176, 0.9635], ["Ho", 0.4984, 0.638, 0.9284], ["O", 0.2737, 0.9645, 0.7027], ["O", 0.446, 0.797, 0.7031], ["Ta", 0.2639, 0.9648, 0.7535], ["Ho", 0.6917, 0.7983, 0.8509], ["O", 0.2911, 0.5684, 0.9018], ["Ho", 0.2539, 0.2851, 0.7442], ["O", 0.9122, 0.9794, 0.8501], ["Ho", 0.5894, 0.8836, 0.7617], ["Ta", 0.3104, 0.8144, 0.6796], ["O", 0.643, 0.3509, 0.719], ["Ho", 0.6803, 0.207, 0.6837], ["O", 0.4472, 0.9779, 0.753], ["O", 0.668, 0.3311, 0.6495], ["Ta", 0.8051, 0.3565, 0.9337], ["O", 0.0908, 0.2728, 0.8879], ["Ta", 0.8021, 0.5444, 0.8063], ["Ta", 0.6547, 0.9964, 0.9363], ["O", 0.601, 0.9519, 0.8523], ["Ta", 0.391, 0.5798, 0.8104], ["O", 0.0239, 0.5058, 0.6464], ["O", 0.475, 0.4628, 0.9603], ["Ho", 0.6205, 0.4683, 0.8748], ["O", 0.4852, 0.5067, 0.6478], ["O", 0.9001, 0.3579, 0.7], ["Ta", 0.813, 0.7892, 0.6704], ["Ho", 0.001, 0.5498, 0.7332], ["O", 0.3311, 0.7084, 0.7912], ["O", 0.8363, 0.1689, 0.9634], ["Ta", 0.0425, 0.3785, 0.6721], ["O", 0.4487, 0.4634, 0.724], ["O", 0.7163, 0.1177, 0.7375], ["O", 0.8538, 0.6939, 0.9611], ["O", 0.4922, 0.9974, 0.6523], ["O", 0.3363, 0.6601, 0.9624], ["O", 0.5255, 0.0054, 0.9648], ["Ta", 0.2742, 0.4351, 0.8709], ["O", 0.1462, 0.3157, 0.646], ["O", 0.5805, 0.7423, 0.8057], ["O", 0.0912, 0.9924, 0.7504], ["O", 0.512, 0.8607, 0.9114], ["O", 0.9976, 0.9806, 0.6477], ["O", 0.8533, 0.6745, 0.6462], ["O", 0.8351, 0.9859, 0.7637], ["Ta", 0.8818, 0.2005, 0.7657], ["O", 0.1557, 0.1271, 0.9194], ["O", 0.2485, 0.9521, 0.7968], ["O", 0.7798, 0.4667, 0.9058], ["O", 0.1628, 0.8194, 0.9641], ["Ho", 0.6021, 0.2244, 0.7632], ["O", 0.3423, 0.4442, 0.7822], ["O", 0.9805, 0.3578, 0.9218], ["O", 0.2035, 0.2664, 0.8423], ["Ho", 0.3892, 0.9483, 0.8832], ["Ho", 0.1669, 0.6371, 0.9323], ["O", 0.4107, 0.4057, 0.9007], ["O", 0.7496, 0.6159, 0.8388], ["O", 0.4198, 0.1506, 0.9104], ["O", 0.1533, 0.3156, 0.9622], ["O", 0.199, 0.457, 0.6977], ["Ta", 0.1987, 0.7617, 0.8075], ["O", 0.1487, 0.7518, 0.7583], ["O", 0.6757, 0.7316, 0.7445], ["O", 0.6833, 0.1698, 0.9167], ["Ta", 0.9985, 0.1746, 0.8452], ["O", 0.9532, 0.8928, 0.7001], ["O", 0.8651, 0.6497, 0.7321], ["Ta", 0.8885, 0.841, 0.7521], ["O", 0.6724, 0.3347, 0.9647], ["O", 0.3312, 0.682, 0.6493], ["Ho", 0.4294, 0.5859, 0.6852], ["O", 0.8608, 0.3717, 0.7672], ["O", 0.0021, 0.6077, 0.8122], ["Ho", 0.03, 0.8631, 0.935], ["O", 0.27, 0.817, 0.8449], ["O", 0.9645, 0.2006, 0.805], ["O", 0.6529, 0.674, 0.8923], ["O", 0.6546, 0.8368, 0.9617], ["O", 0.19, 0.179, 0.6998], ["O", 0.6638, 0.093, 0.7956], ["Ta", 0.6688, 0.1406, 0.8378], ["O", 0.688, 0.8378, 0.6492], ["O", 0.9763, 0.5008, 0.9633], ["O", 0.0491, 0.2845, 0.7451]]}, "definitions": "The barrier for holes is the channel's valence edge less the insulator's, and that for electrons is the insulator's conduction edge less the channel's. By our own rule, the glass's valence edge passes over one filled level for every 20 anions, which in oxides usually puts it 0.2 to 0.7 eV under the highest, and with nitrogen can put it further. Its conduction edge passes over up to as many empty levels that are spread over fewer than ten atoms.", "run_times": ["r²SCAN and HSE06 on the channel's crystal in our DFT code (8 atoms): 8 s on 16 vCPUs (Intel Xeon).", "melt, quench and vibrations of the glass with PET-MAD, 6 runs (93 atoms): 1,452 to 2,060 s each on 4 vCPUs (AMD EPYC).", "r²SCAN relaxation of the glass in our DFT code, 6 runs (93 atoms): 147 to 816 s each on 16 vCPUs (AMD EPYC, Intel Xeon).", "levels of the glass in our DFT code, once with HSE06 and twice with dielectric-dependent PBE0, 6 runs (93 atoms): 201 to 364 s each on 16 vCPUs (AMD EPYC, Intel Xeon).", "melt and quench of the insulator on the channel with PET-MAD, 10 runs (273 atoms): 1,102 to 1,738 s each on 16 vCPUs (AMD EPYC).", "r²SCAN relaxation of the stack in our DFT code, 10 runs (369 atoms): 293 to 980 s each on 16 vCPUs (Intel Xeon)."]}